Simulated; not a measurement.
{"formula": "Zr4CoAl", "space_group": "I422", "property": "electric field gradients and quadrupole couplings", "method": {"name": "r²SCAN", "program": "dft", "known_error": "In our tests on 74 crystals, none a known magnet or with a U, 83 quadrupole couplings lay typically 10% from the measured ones, but small ones can be far off, and in four salts with nearly degenerate d orbitals Fe's Mössbauer splittings were mostly 1.6 to 3 times too large."}, "notes": ["The gradients are for atoms at rest. Vzz is the tensor's principal value of largest size. A coupling is the size of eQVzz/h, for the isotope's tabulated quadrupole moment Q (Stone, IAEA, INDC(NDS)-0833, 2021).", "The gradients are those of the magnetic state, whose order, uneven filling of the orbitals or slight distortion can give a site a gradient or an asymmetry that the structure's symmetry forbids. Where it makes a site's atoms differ, the largest is given. An NQR line leaves out the hyperfine field of that order, which would split it.", "The remaining notes are on the crystal's structure and ground state.", "r²SCAN puts the magnetic metals Cr, Fe and Co too low in energy beside many of their compounds, so one that has been made can seem unstable, most of all where that element is among its competing phases.", "r²SCAN can give a metal moments that are too large, or that the real one lacks, and can choose the wrong order."], "caution": "Some of these results are doubtful; see the notes after them.", "values": {"sites": {"Zr": {"Vzz_1e21_V_per_m2": -8.09, "asymmetry": 0.82, "isotope": "91Zr", "quadrupole_coupling_size_MHz": 34.4, "highest_NQR_line_MHz": 9.38}, "Co": {"Vzz_1e21_V_per_m2": -0.29, "asymmetry": 0.0, "isotope": "59Co", "quadrupole_coupling_size_MHz": 2.92, "highest_NQR_line_MHz": 0.626}, "Al": {"Vzz_1e21_V_per_m2": 1.17, "asymmetry": 0.0, "Vzz_axis": "along c (towards a neighbouring Co)", "isotope": "27Al", "quadrupole_coupling_size_MHz": 4.15, "highest_NQR_line_MHz": 1.25}}}, "structure": {"cell": {"a": 6.694, "c": 5.284}, "sites": [["Zr", "8j", 0.3403, 0.8403, 0.25], ["Co", "2a", 0, 0, 0], ["Al", "2b", 0, 0, 0.5]], "relaxed_in": "r²SCAN", "starting_structure": "a calculated one from the Alexandria database"}, "ground_state": {"method": "r²SCAN", "program": "dft", "energy_above_hull_meV_per_atom": 118, "magnetic_order": "ferromagnetic"}, "notes_on_the_results": {"notes": ["By Löwdin's projections, Al's p orbital along the axis of Vzz holds 0.90 electrons, and the two across it 0.93 each on average. These counts move charge from anions to cations, so they compare only between sites with like neighbours, and to about 0.03 electron. In our tests an imbalance of under 0.2 electron followed the gradient poorly.", "At Zr and Co, a coarser mesh of k-points may change the gradient by up to a quarter, or by 0.04 × 10²¹ V/m² where it is small.", "Where the asymmetry is near 1, Vzz's sign and axis say little."]}, "run_times": {"this_property": ["r²SCAN single point with electric field gradients, 2 runs (6 atoms, spin-polarised): 78 s (1,536 k-points) and 3.7 min (16×16×16 k-mesh) on 16 vCPUs (Intel Xeon).", "r²SCAN single point (6 atoms, 12×12×12 k-mesh, spin-polarised): 87 s on 16 vCPUs (Intel Xeon).", "Together these used 1.7 vCPU-hours."]}}